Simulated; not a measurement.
{"formula": "FrCuPaSe3", "space_group": "Cmcm", "property": "refractive index and optical absorption", "method": {"name": "r²SCAN+rVV10 by independent particles, moved to HSE06's gap, without excitons, local fields, phonons or spin–orbit coupling", "program": "dft", "known_error": "We have no test on magnets, and in our tests on 54 other crystals with direct gaps over 1.2 eV, it missed the refractive index measured below the gap by 3% on average."}, "notes": ["Spin–orbit coupling, which is left out, splits a partly filled f shell, and may change the gap and this spectrum markedly.", "The onsets share the error of HSE06's gap. We have no test on such magnets, and in our tests on four magnetic dioxides of actinides HSE06 missed the measured gap by 0.3 eV on average.", "The remaining notes are on the crystal's structure and ground state.", "Nearly all the compounds of Fr from which the hull is built are copies of like elements' compounds, so a missing competing phase is likelier than usual.", "Few compounds of Pa have been made, so a missing competing phase is likelier than usual.", "A partly filled 5f shell has several states in r²SCAN, and a calculation can end in one that is up to 0.1 eV per atom above the lowest, with another gap and another ranking of the magnetic orders.", "r²SCAN puts the filled 5f levels of protactinium too high and the empty ones too low, so the real gap may be much wider than r²SCAN's.", "With spin–orbit coupling a gap in r²SCAN+rVV10 is usually too narrow, so it needn't be nearer the real one than the gap without.", "r²SCAN+rVV10 can choose the wrong magnetic order, or give one to a crystal that really has none."], "caution": "Some of these results are doubtful; see the notes after them.", "structure": {"cell": {"a": 4.169, "b": 16.046, "c": 10.808}, "sites": [["Fr", "4c", 0, 0.2589, 0.25], ["Cu", "4c", 0, 0.5336, 0.25], ["Pa", "4a", 0, 0, 0], ["Se", "4c", 0, 0.9458, 0.25], ["Se", "8f", 0, 0.3836, 0.5604]], "relaxed_in": "r²SCAN+rVV10", "starting_structure": "a guess, made by putting other elements into another crystal's structure, with its cell estimated from like compounds, by learned potentials and a fit to DFT's volumes"}, "values": {"refractive_index_at_long_wavelengths": 2.32, "electronic_permittivity": 5.38, "refractive_index_at_589_nm": 2.46, "refractive_index_at_589_nm_by_polarisation": {"along a": 2.53, "along b": 2.28, "along c": 2.57}, "birefringence_at_long_wavelengths": 0.203, "birefringence_at_589_nm": 0.291, "abbe_number": null, "onset_of_direct_absorption_at_1_per_μm_eV": 2.33, "onset_above_band_gap_eV": 0.05, "onset_of_direct_absorption_at_10_per_μm_eV": 3.88, "direct_absorption_at_589_nm_per_μm": 0, "efficiency_of_an_ideal_solar_cell_0.5_μm_thick_by_direct_absorption_percent": 13.5}, "ground_state": {"method": "r²SCAN+rVV10", "program": "dft", "energy_above_hull_meV_per_atom": 0, "magnetic_order": "antiferromagnetic"}, "notes_on_the_results": {"notes": ["Every transition is moved up by 1.51 eV, which makes the least direct gap 2.30 eV, as in HSE06. That is also its band gap, to within 0.02 eV.", "The transition across r²SCAN+rVV10's least direct gap is forbidden or nearly so: its Kane energy 2|p|²/m is under 0.01 eV. No transition at that point up to 3.0 eV higher has a mean Kane energy of 1 eV.", "Some polarisation reaches 1 per μm at 2.30 eV, and at 2.90 eV all of them do, a spread of 0.60 eV. By axis, it is first reached at 2.35 eV along a, 2.90 eV along b and 2.30 eV along c. In between, the strongest absorption falls back to 1.7 per μm, at 2.37 eV.", "Up to 9 eV, the mean ε₂, smoothed by 0.1 eV, has peaks of 0.61 at 2.6 eV, 6.0 at 4.9 eV, 5.6 at 5.9 eV and 6.0 at 6.7 eV.", "The mean index rises by 0.0977 from 656 to 486 nm, for an Abbe number of 15.0, which doesn't count, since the crystal absorbs at or near those wavelengths.", "Sunlight (AM1.5G) offers 9.3 mA/cm² above the band gap of 2.28 eV, of which a film 500 nm thick on a mirror, with no reflection at its front, absorbs 7.4. With only the radiative loss of a perfect absorber with that gap, a film's efficiency would be 13.5%. That is as uncertain as the absorption near the edge.", "The shift exceeds the gap that it corrects, so the strength of the absorption near the edge is uncertain. Where that absorption is strong, the index is uncertain too, even at long wavelengths. In a magnet one shift for all transitions is crude, and those within an ion's own shell, which colour many such crystals, are missing. With Pa, spin–orbit coupling could lower the edge by anything from almost nothing to about 1.2 eV, and no value from this spectrum is corrected for that. If p, d or f levels of Pa form a band edge, spin–orbit coupling mixes them, which can brighten a weak or forbidden transition, though not one that parity forbids, and can shrink the spread between polarisations. r²SCAN+rVV10 misplaces the f levels of Pa, so the transitions from or to them are unreliable.", "The remaining notes are on the crystal's structure and ground state.", "The ground state's moments on protactinium are the spins alone, without the orbital moments that spin–orbit coupling brings. The real moments on protactinium, and their order, may be quite different, or they may vanish.", "The ground state's band edges weren't searched for again with spin–orbit coupling, so its gap with that may be too wide."]}, "run_times": {"this_property": ["HSE06 single point with band energies, 2 runs (24 atoms, 6 k-points, bands at 3 k-points, spin-polarised): 13 min each on 32 vCPUs (Intel Xeon).", "PBEsol+U single point, 2 runs (24 atoms, 4 k-points, spin-polarised): 52 s to 18 min each on 4 vCPUs (Intel Xeon).", "PBEsol+U search for the lowest filling of the orbitals (24 atoms, 4 k-points, spin-polarised, light settings): 7.3 min on 4 vCPUs (Intel Xeon).", "r²SCAN+rVV10 single point with independent-particle optics, 2 runs (24 atoms, 60 k-points, spin-polarised): 15 min (1 k-point for the optics, 86 empty bands) and 60 min (174 empty bands, k·p interpolation between the k-points) on 32 vCPUs (Intel Xeon).", "Together these used 56 vCPU-hours."]}}